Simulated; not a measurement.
{"formula": "Li2GeF6", "space_group": "P4_2/mnm", "property": "Seebeck coefficient against doping and temperature", "of": {"carriers": "electrons"}, "method": {"name": "Boltzmann equation at a constant relaxation time, on HSE06's bands with spin–orbit coupling, as our own script fitted them to its levels and r²SCAN's", "program": "The DFT code and BoltzTraP2 26.3.1", "known_error": "In our only tests with gaps over 1 eV in r²SCAN, on three oxides and TiCoSb, whose gaps reach 2.2 eV, it fell short of all 14 measured coefficients, typically by a third. Our checks add no k-points between the lines that a note describes, so a value can occasionally be off by several times what they show, above all where many bands cross near an edge, as in a supercell."}, "notes": ["Each mass is that of one parabolic band with as many electrons and the same conductivity or Seebeck coefficient.", "The values without an axis are for grains of all orientations side by side.", "While one sign of carrier conducts, the coefficient depends on how the relaxation time changes with energy, and not on its length. The second set of values has scattering in proportion to the density of states, which in doped crystals missed measurements by more, nearly always falling short, and sometimes had the wrong sign.", "The highest power factor is sought among the dopings of 10¹⁷ to 10²¹ per cm³ that give the coefficient the carriers' own sign, and leave the Fermi level within 0.5 eV of the gap.", "Doping only moves the Fermi level in the static crystal's bands, which is crude at 10²¹ per cm³. Phonon drag and polarons are left out, and whether the crystal can be so doped or so heated isn't calculated.", "The remaining notes are on the crystal's structure and ground state.", "The gap of a halide in r²SCAN is typically 25 to 35% too narrow, by our tests."], "values": {"net_doping_per_cm3": [1e+18, 1e+19, 1e+20, 1e+21], "seebeck_coefficient_microvolt_per_K": {"300 K": [-466, -271, -104, -27], "600 K": [-556, -359, -174, -49], "900 K": [-610, -412, -221, -71]}, "seebeck_coefficient_with_scattering_by_density_of_states_microvolt_per_K": {"300 K": [-421, -228, -71, -11], "600 K": [-508, -311, -130, -19], "900 K": [-558, -360, -171, -30]}, "seebeck_coefficient_by_axis_microvolt_per_K": {"a": {"300 K": [-466, -271, -104, -25], "600 K": [-556, -359, -173, -49], "900 K": [-609, -412, -220, -73]}, "c": {"300 K": [null, null, -104, -30], "600 K": [-557, -360, -174, -50], "900 K": [-610, -412, -221, -68]}}, "conductivity_over_relaxation_time_1e18_per_ohm_m_s": {"300 K": [0.034, 0.34, 3.3, 27], "600 K": [0.033, 0.33, 3.2, 27], "900 K": [0.031, 0.31, 3.1, 26]}, "conductivity_over_relaxation_time_by_axis_1e18_per_ohm_m_s": {"a": {"300 K": [0.033, 0.33, 3.2, 26], "600 K": [0.032, 0.32, 3.1, 26], "900 K": [0.031, 0.3, 3.0, 25]}, "c": {"300 K": [null, null, 3.5, 29], "600 K": [0.035, 0.35, 3.4, 29], "900 K": [0.033, 0.33, 3.3, 27]}}, "fermi_level_above_the_conduction_band_bottom_eV": {"300 K": [-0.08, -0.01, 0.09, 0.4], "600 K": [-0.21, -0.08, 0.06, 0.39], "900 K": [-0.36, -0.18, 0.02, 0.38]}, "conductivity_mass_in_electron_masses": {"300 K": [0.82, 0.83, 0.85, 1.0], "600 K": [0.86, 0.86, 0.88, 1.1], "900 K": [0.9, 0.9, 0.92, 1.1]}, "seebeck_mass_in_electron_masses": {"300 K": [0.81, 0.81, 0.81, 0.88], "600 K": [0.81, 0.81, 0.82, 0.83], "900 K": [0.82, 0.82, 0.82, 0.81]}, "highest_power_factor_over_relaxation_time_1e10_W_per_m_K2_s": {"300 K": null, "600 K": 10, "900 K": 17}, "doping_at_that_power_factor_per_cm3": {"300 K": null, "600 K": 2e+20, "900 K": 3e+20}, "seebeck_coefficient_at_that_power_factor_microvolt_per_K": {"300 K": null, "600 K": -136, "900 K": -142}, "gap_of_these_bands_eV": 8.81}, "structure": {"cell": {"a": 4.558, "c": 8.756}, "sites": [["Li", "4e", 0, 0, 0.3384], ["Ge", "2a", 0, 0, 0], ["F", "4f", 0.2805, 0.2805, 0], ["F", "8j", 0.3096, 0.3096, 0.3493]], "relaxed_in": "r²SCAN", "starting_structure": "a calculated one from the Materials Project"}, "ground_state": {"method": "r²SCAN", "program": "dft", "energy_above_hull_meV_per_atom": 0, "magnetic_order": "none"}, "notes_on_the_results": {"notes": ["The bands are r²SCAN's, corrected by a fit to HSE06's own levels at 37 k-points. Near the edges the fit misses a point that is left out of it by about 2 meV, on average.", "The bands have a gap of 8.81 eV, against a gap of 7.25 eV in r²SCAN with spin–orbit coupling.", "Within 0.3 eV of their bottom, the conduction bands have minima at Γ (one valley).", "The sums count the calculated bands' states within 1.2 eV of the band edges, with BoltzTraP2's limit on the Fermi function's argument (fd._FD_XMAX) set to 60. For the second set, our script finds the mean squared velocity at each energy in bins of 0.005 meV, on up to eight randomly shifted k-meshes.", "BoltzTraP2 interpolated the bands from 167 k-points that symmetry leaves distinct, and misses further points near the edges by about 1 meV. The crystal's lattice planes lie up to 8.8 Å apart, so each k-point near a band edge was put on a line of 12 across the zone, at right angles to those planes. As a check, the sums were repeated with lines of half as many, and with a Fourier series that is smoother from one line to the next, each time with other random shifts. That changes the given tables of Seebeck coefficients and conductivities by 5% or less, with a coefficient's size taken as at least 86 μV/K and at most 500. Any that it changes by over 5%, or doesn't give, is null, as is an axis's coefficient wherever its conductivity is. So is any mass or power factor that rests on one, or itself changes by over 10%, or whose best doping isn't settled."]}, "run_times": {"this_property": ["r²SCAN+SOC single point with band energies, 4 runs (18 atoms, 75 k-points): from 6 s (bands at 3 k-points) to 14 s (bands at 43 k-points) on 16 vCPUs (Intel Xeon), summing to 39 s.", "Gaussian-process model of a hybrid's correction to the bands, 3 runs: 1 to 2 s each on 4 vCPUs, summing to 4 s.", "HSE06+SOC single point with band energies, 2 runs (18 atoms, 18 k-points, light settings): 89 s (bands at 13 k-points) and 91 s (bands at 18 k-points) on 16 vCPUs (Intel Xeon).", "r²SCAN+SOC single point with band energies (18 atoms, 75 k-points, bands at 117 k-points): 32 s on 16 vCPUs (Intel Xeon).", "BoltzTraP2, band interpolation and Boltzmann transport, 3 runs (18 atoms, 17 bands): from 43 s (167 irreducible k-points) to 49 s (97 irreducible k-points) on 4 vCPUs (AMD EPYC), summing to 2.3 min.", "BoltzTraP2, band interpolation and search for valleys (18 atoms, 17 bands, 56 irreducible k-points): 3 s on 4 vCPUs (AMD EPYC).", "Together these used 77 vCPU-minutes."]}}